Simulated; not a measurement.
{"formula": "NaFeO2", "space_group": "Pna2_1", "property": "relaxed structure and ground state", "method": {"name": "r²SCAN0", "program": "dft", "in_general": "The crystal is relaxed with density functional theory in a plane-wave PAW code, using r²SCAN0, a hybrid of r²SCAN with a quarter of exact exchange, with spin. DFT starts from a learned potential's guess (PET-MAD or PET-OMat) where that lies near the starting structure, and from the starting structure too where the guess goes far. A few collinear magnetic orders are tried wherever a moment survives, and the relaxation keeps the starting symmetry unless such an order lowers it. All this is at 0 K, for perfectly ordered crystals, without zero-point energy, spin–orbit coupling, a Hubbard U or long-range dispersion forces. Here r²SCAN relaxes each crystal first and searches its magnetic orders. r²SCAN0 then relaxes it again on a coarser k-mesh, and its energy is corrected to the usual mesh by the change that r²SCAN shows between the two. In HSE06, where we tested it, that leaves an error of about 2 meV per atom in an insulator, and up to 20 in a metal. Where both functionals give a crystal no moments and a gap of over 0.15 eV, and r²SCAN shows that the coarser mesh displaces its structure, that is corrected in the same way."}, "structure": {"cell": {"a": 5.665, "b": 7.069, "c": 5.341}, "sites": [["Na", "4a", 0.0766, 0.1221, 0], ["Fe", "4a", 0.0691, 0.6267, 0.014], ["O", "4a", 0.0446, 0.5892, 0.3576], ["O", "4a", 0.1135, 0.162, 0.4328]], "relaxed_in": "r²SCAN0", "starting_structure": "a measured one from the Crystallography Open Database", "before_relaxation": {"space_group": "Pna2_1", "cell": {"a": 5.672, "b": 7.136, "c": 5.377}, "sites": [["Na", "4a", 0.084, 0.151, 0], ["Fe", "4a", 0.062, 0.63, 0.011], ["O", "4a", 0.043, 0.584, 0.35], ["O", "4a", 0.12, 0.153, 0.438]]}}, "values": {"volume_Å3_per_atom": 13.37, "density_g_per_cm3": 3.44, "formation_energy_eV_per_atom": -1.996, "band_gap_eV": 5.83, "least_direct_gap_eV": 6.02, "magnetic_order": "antiferromagnetic", "net_spin_moment_μB_per_formula_unit": 0.0, "largest_atomic_spin_moment_μB": 3.83}, "measured": ["Measured at an unlisted temperature: a = 5.672 Å, b = 7.136 Å and c = 5.377 Å (Bertaut et al., Journal de physique, 1964; COD 1008191). The relaxed volume is 1.7% smaller. In the measured cell, the relaxed fractional coordinates put every atom within 0.22 Å of its measured place."], "notes_on_the_results": {"notes": ["Relaxed NaFeO₂: space group Pna2_1, 16 atoms in the primitive cell, 13.37 Å³ per atom, 3.44 g/cm³", "Neighbours: Na has 5 O (4 at 2.28 to 2.34 and 1 at 3.05 Å) [2 more O at 3.59 to 3.61 Å]. Fe has 4 O (2 at 1.86 and 2 at 1.87 Å) [FeO₄ tetrahedron]. O1 has 2 Fe at 1.86 Å (126° apart) and 2 Na at 2.28 and 2.29 Å. O2 has 2 Fe at 1.87 Å (126° apart) and 3 Na (1 at 2.31, 1 at 2.34 and 1 at 3.05 Å). The shortest Na–Fe distance is 3.25 Å, Na–Na 3.30 Å and Fe–Fe 3.31 Å.", "DFT ends in this structure both from the starting structure and from a learned potential's guess. Those two relaxations were in r²SCAN, from whose result r²SCAN0 went on.", "Formation energy: −1.996 eV per atom, from bcc Na (space group Im-3m), ferromagnetic bcc Fe (space group Im-3m) and O₂ molecules.", "Magnetism: antiferromagnetic, with no net moment. Spins are opposed in all of the Fe–Fe pairs at 3.31 Å and in all at 3.33 Å. The spins form alternating (010) layers, 1.8 Å apart. The moments within atomic spheres, whose radii are about 0.4 of each atom's shortest bond and so grow with it, are Fe ±3.83 μB. r²SCAN searched the magnetic orders from 14 collinear starts, and its best with opposed spins was then relaxed in r²SCAN0, as were parallel spins. In r²SCAN0 it lies 224 meV per Fe below them. In r²SCAN itself, the best order with opposed spins lies 411 meV per Fe below parallel spins.", "r²SCAN had relaxed the crystal to 13.44 Å³ per atom.", "Band gap (r²SCAN0): 5.83 eV, indirect, from the zone-boundary point k = (0.5, 0.5, 0.5) to Γ. The least direct gap is 6.02 eV, at Γ. On this structure r²SCAN's gap is 2.64 eV, from the zone-boundary point k = (0, 0.5, 0.5) to the zone-boundary point k = (0.5, 0.5, 0.5), and its least direct gap is 2.67 eV. Here k is in the reciprocal axes of the conventional cell."]}, "run_times": {"this_calculation": ["r²SCAN single point, 17 runs: from 6 s (16 atoms, 36 k-points, light settings) to 22 s (16 atoms, 36 k-points, spin-polarised) on 4 vCPUs (AMD EPYC), summing to 3.6 min.", "r²SCAN single point, 7 runs (spin-polarised): from 6 s (32 atoms, 18 k-points, light settings) to 47 s (32 atoms, 16 k-points, light settings) on 16 vCPUs, summing to 2.0 min.", "r²SCAN relaxation, 3 runs (16 atoms, spin-polarised): from 9 s (36 k-points, 5 steps) to 19 s (48 k-points, 6 steps) on 16 vCPUs (AMD EPYC), summing to 38 s.", "r²SCAN0 single point, 2 runs (16 atoms, 36 k-points, spin-polarised): 82 to 89 s each on 16 vCPUs (AMD EPYC).", "PBEsol+U single point, 2 runs (16 atoms, 18 k-points, spin-polarised): 5 to 6 s each on 4 vCPUs (AMD EPYC).", "r²SCAN0 single point, 2 runs (16 atoms, 36 k-points, spin-polarised): 1.8 to 2.2 min each on 16 vCPUs (AMD EPYC).", "r²SCAN0 relaxation, 2 runs (16 atoms, 36 k-points, spin-polarised): 65 s (4 steps) and 80 s (5 steps) on 16 vCPUs (AMD EPYC).", "r²SCAN single point with band energies, 2 runs (16 atoms, 200 k-points, spin-polarised): 13 s (bands at 20 k-points) and 20 s (bands at 102 k-points) on 16 vCPUs (AMD EPYC).", "r²SCAN0 single point with band energies (16 atoms, 36 k-points, bands at 3 k-points, spin-polarised): 48 s on 16 vCPUs (AMD EPYC).", "Together these used 3.8 vCPU-hours."]}}